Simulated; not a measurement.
{"formula": "Ni6ZnAl3", "space_group": "P2_1/m", "property": "relaxed structure and formation energy", "method": {"name": "r²SCAN", "program": "dft", "known_error": "On alloys and other crystals with few anions or none in our tests, it missed measured formation enthalpies by 0.05 eV per atom and volumes by 1.5% on average. Its competing phases and elements may have used any of our builds. Put on one zero, their energies agreed within 0.13 meV per atom in nine of ten, but about one magnetic run in fifty ended in another state."}, "notes": ["A learned potential took the relaxation's first steps, and DFT finished it. No distortion of lower symmetry was looked for, except any that an order of spins or orbitals brings, so the crystal may be unstable against one.", "The hull is built from a list of measured and predicted phases of these elements, in the same method. Most of those were relaxed by a learned potential and then loosely by DFT, which in a few left the potential's cell as it was.", "In our tests the cohesive energies of 22 transition metals missed by 0.4 eV per atom on average, and a compound carries its elements' errors in proportion.", "The states at the Fermi level are averaged over about 0.1 eV.", "A label such as Ni1 counts that element's sites, in the structure's order.", "The formation energy is relative to ferromagnetic fcc Ni, hcp Zn and fcc Al.", "Our list of phases has no other structure of this formula, so none was compared."], "structure": {"cell": {"a": 6.77, "b": 4.107, "c": 8.774, "beta": 110.69}, "sites": [["Ni", "2e", 0.0441, 0.25, 0.4187], ["Ni", "2e", 0.2418, 0.25, 0.0126], ["Ni", "2e", 0.3459, 0.25, 0.3176], ["Ni", "2e", 0.4397, 0.25, 0.6223], ["Ni", "2e", 0.6484, 0.25, 0.2136], ["Ni", "2e", 0.8382, 0.25, 0.812], ["Zn", "2e", 0.5454, 0.25, 0.9139], ["Al", "2e", 0.1413, 0.25, 0.713], ["Al", "2e", 0.7249, 0.25, 0.511], ["Al", "2e", 0.9571, 0.25, 0.1159]], "relaxed_in": "r²SCAN", "before_relaxation": {"source": "a calculated one from the Alexandria database", "space_group": "P2_1/m", "cell": {"a": 6.838, "b": 4.152, "c": 8.93, "beta": 111.27}, "sites": [["Ni", "2e", 0.0429, 0.25, 0.4218], ["Ni", "2e", 0.2391, 0.25, 0.0141], ["Ni", "2e", 0.3442, 0.25, 0.32], ["Ni", "2e", 0.4374, 0.25, 0.6249], ["Ni", "2e", 0.6488, 0.25, 0.2177], ["Ni", "2e", 0.8381, 0.25, 0.8153], ["Zn", "2e", 0.5446, 0.25, 0.9168], ["Al", "2e", 0.1393, 0.25, 0.7149], ["Al", "2e", 0.722, 0.25, 0.5142], ["Al", "2e", 0.9573, 0.25, 0.1191]]}}, "values": {"formation_energy_eV_per_atom": -0.462, "energy_above_hull_meV_per_atom": 36, "cohesive_energy_eV_per_atom": 4.48, "band_gap_eV": 0.0, "states_at_fermi_level_per_eV_per_atom": 0.45, "unenhanced_sommerfeld_coefficient_mJ_per_K2_per_mol_of_atoms": 1.07, "density_g_per_cm3": 7.25, "volume_Å3_per_atom": 11.41, "magnetic_order": "none", "dimensions_of_bonding": 3, "is_polar": false, "nearest_neighbours_Å": {"Ni–Al": 2.4, "Ni–Zn": 2.4, "Ni–Ni": 2.46}, "neighbours": {"Ni1": "7 Al at 2.43 to 2.56 Å and 5 Ni at 2.50 to 2.69 Å [anticuboctahedron]", "Ni2 and Ni5": "4 Al at 2.40 to 2.52 Å, 3 Zn at 2.46 to 2.50 Å and 5 Ni at 2.52 to 2.73 Å", "Ni3": "8 Ni (4 at 2.46, 1 at 2.50 and 3 at 2.52 Å) and 4 Al (1 at 2.53, 1 at 2.60 and 2 at 2.69 Å) [anticuboctahedron]", "Ni4": "1 Zn at 2.40 Å, 4 Al (1 at 2.42, 2 at 2.43 and 1 at 2.45 Å) and 7 Ni at 2.46 to 2.69 Å [anticuboctahedron]", "Ni6": "5 Al at 2.43 to 2.50 Å, 1 Zn at 2.45 Å and 6 Ni at 2.46 to 2.73 Å [anticuboctahedron]", "Zn": "8 Ni at 2.40 to 2.50 Å, 2 Al at 2.68 and 2.72 Å and 2 Zn at 2.74 Å", "Al1": "8 Ni at 2.42 to 2.49 Å, 1 Zn at 2.68 Å and 3 Al (1 at 2.75 and 2 at 2.76 Å) [anticuboctahedron]", "Al2": "11 Ni at 2.43 to 2.69 Å and 1 Al at 2.75 Å [anticuboctahedron]", "Al3": "9 Ni at 2.40 to 2.60 Å, 1 Zn at 2.72 Å and 2 Al at 2.76 Å"}, "lowest_mixture_of_other_formulas": [{"formula": "Ni5Al3", "space_group": "Cmmm", "share_of_atoms": 0.8, "formation_energy_eV_per_atom": -0.559, "structure_is_from": "the Materials Project"}, {"formula": "NiZn", "space_group": "P4/mmm", "share_of_atoms": 0.2, "formation_energy_eV_per_atom": -0.254, "structure_is_from": "the Materials Project"}], "energy_above_that_mixture_meV_per_atom": 36}, "notes_on_the_results": {"notes": ["The relaxed crystal is itself among the listed phases, one from Alexandria.", "No lower state came from starting with parallel or opposed spins."]}, "run_times": {"relaxation_and_ground_state": ["The learned potential PET-OMat, first guess at the structure, which DFT may not use (20 atoms): 13 s on 4 vCPUs (AMD EPYC).", "r²SCAN single point (20 atoms, 50 k-points, spin-polarised): 29 s on 4 vCPUs (AMD EPYC).", "r²SCAN single point, 12 runs: from 8 s (20 atoms, 168 k-points, light settings) to 64 s (40 atoms, 72 k-points, spin-polarised, light settings) on 16 vCPUs, summing to 5.9 min.", "r²SCAN relaxation (20 atoms, 168 k-points, 6 steps): 16 s on 16 vCPUs (AMD EPYC).", "r²SCAN single point with band energies (20 atoms, 200 k-points, bands at 291 k-points): 33 s on 16 vCPUs (Intel Xeon).", "Together these used 1.8 vCPU-hours."]}}